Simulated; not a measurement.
{"material": "amorphous Mg₆₁Ta₃₂Ni₇", "family": "amorphous metals", "design": {"base": "Mg", "second": "Ni", "second_percent": 7, "third": "Ta", "third_percent": 32, "fourth": null, "fourth_percent": 0}, "nominal_atomic_percent": {"Mg": 61.0, "Ni": 7.0, "Ta": 32.0}, "method": "One cell of this glass, which learned potentials quenched from the melt and DFT then relaxed. One cell's values scatter about the glass's. So fast a quench leaves more disorder than a real glass has, and the composition may really crystallise or unmix. VASP then calculated the cells in r²SCAN at one k-point, without spin. A cell counts as relaxed if no force is over 0.15 eV/Å. For the moduli, our DFT code relaxed the atoms of this cell further, to a tolerance of 0.01 eV/Å, in r²SCAN at one k-point, at VASP's volume and with spin treated as in VASP. No atom moved by more than 0.04 Å. Our DFT code then relaxed the atoms again under each of six strains, at ±1%. A cell gives no moduli if an atom then moves by over 0.15 Å. One k-point is coarse for a metal, so a finer mesh could move the moduli either way. The moduli are Voigt's averages, an upper bound. Neighbours are counted within the mean of their solid-angle shells, and their means are over the atoms. The mean bond length averages each kind of bond's median. The formation energy is from the elements' crystals and molecules, whose runs had their own cutoff and k-meshes, with no correction.", "check_against_measurements": {"summary": "Against measurements on amorphous metals, this method's mean error, and its root-mean-square error in a change, were: density 3% high and 9% (31 cases); Young's modulus 9% low and 17% (58 cases, and 2 with no value). Over amorphous materials of all sorts, they were 1% high and 2% for 50 bond lengths, and 1% high and 13% for 53 coordination numbers. No formation energy or thermal conductivity was compared. Magnetisations were compared almost only for alloys rich in Fe, Co and Ni. The spins start parallel, so a dilute alloy can keep a moment here and really be no ferromagnet, as Co₄₅Y₅₅ did, with 0.12 T. Moduli for which DFT relaxed the atoms under strain, as here, weren't compared with measurements. In those that were, a learned potential proposed how the atoms shift, which relaxes them less fully, and so gives stiffer values. So this record's method is probably further below measured moduli, on average, than that comparison shows.", "properties": {"density": {"bar": "missed, with an error in a change of 9%, against a bar of 5.5% and 80% for predicting no change", "least_change_taken_as_resolved": "10%"}, "Young's modulus": {"bar": "unchecked", "least_change_taken_as_resolved": "22%"}}}, "caution": "Some of these results are doubtful; see the notes after them.", "atoms_in_the_cell": {"Mg": 61, "Ni": 7, "Ta": 32}, "density_g_per_cm3": 6.32, "youngs_modulus_gpa": 53.212, "mean_coordination": 12.24, "mean_bond_length_angstrom": 3.042, "formation_energy_ev_per_atom": 0.167, "bulk_modulus_gpa": 60.519, "shear_modulus_gpa": 19.658, "failures": [], "structure_from_the_learned_potential": {"cubic_cell_side_angstrom": 12.737, "positions_angstrom": {"Mg": [[6.689, 1.347, 0.109], [7.876, 11.539, 3.613], [1.227, 12.338, 0.172], [8.177, 12.428, 7.844], [9.542, 4.129, 10.675], [8.771, 9.613, 8.81], [11.42, 0.307, 2.066], [1.807, 0.767, 6.053], [10.39, 11.754, 10.201], [10.141, 0.521, 5.022], [8.724, 1.544, 2.361], [7.45, 5.798, 3.57], [2.624, 3.253, 2.317], [9.748, 7.421, 4.764], [12.378, 2.697, 3.622], [4.152, 2.154, 4.917], [9.798, 10.18, 5.896], [3.629, 1.303, 0.382], [6.658, 4.075, 5.667], [12.527, 11.452, 5.415], [5.237, 0.075, 2.727], [3.283, 10.717, 1.724], [4.456, 3.519, 10.036], [7.564, 1.989, 10.001], [5.242, 7.066, 8.662], [11.504, 10.858, 12.664], [3.934, 4.78, 6.996], [7.871, 7.231, 6.93], [10.223, 9.931, 2.702], [10.564, 5.446, 2.551], [5.934, 8.766, 11.083], [4.305, 11.781, 5.764], [6.89, 5.526, 11.18], [8.752, 11.803, 0.732], [1.87, 0.431, 3.071], [6.69, 10.062, 6.222], [0.337, 10.536, 2.449], [8.877, 9.156, 11.987], [5.557, 10.708, 8.795], [8.996, 6.913, 9.807], [8.514, 4.256, 0.8], [5.388, 1.857, 7.685], [4.373, 5.151, 3.912], [6.182, 10.143, 1.007], [8.914, 7.491, 1.571], [6.054, 6.911, 0.894], [5.036, 3.981, 0.176], [6.122, 3.048, 2.736], [7.38, 4.628, 8.4], [3.864, 11.325, 11.5], [7.25, 8.732, 3.64], [4.382, 8.176, 2.871], [8.829, 2.472, 6.968], [3.235, 12.618, 8.717], [1.664, 3.756, 5.31], [6.939, 1.035, 5.132], [7.248, 11.732, 10.925], [10.113, 1.64, 12.208], [2.379, 9.513, 4.637], [5.158, 7.481, 5.621], [9.553, 3.466, 4.323]], "Ni": [[9.222, 5.214, 6.105], [10.893, 3.016, 1.61], [10.76, 12.589, 7.389], [12.286, 0.768, 11.013], [4.125, 9.486, 7.15], [3.743, 8.546, 0.052], [9.897, 6.443, 12.149]], "Ta": [[0.845, 11.038, 10.138], [4.011, 6.453, 11.398], [1.729, 6.532, 4.292], [1.707, 8.135, 1.823], [0.093, 8.355, 6.09], [11.758, 7.687, 0.597], [2.316, 5.65, 9.394], [1.969, 4.192, 11.913], [0.545, 5.434, 7.48], [3.162, 8.902, 9.796], [1.407, 9.505, 12.116], [0.598, 5.341, 1.908], [3.175, 5.939, 1.262], [11.822, 5.444, 5.26], [0.276, 2.33, 0.327], [2.625, 7.525, 7.071], [10.595, 4.583, 8.005], [12.102, 2.583, 6.932], [0.7, 8.119, 8.981], [1.293, 6.876, 11.922], [11.423, 8.775, 10.634], [10.549, 1.676, 9.102], [1.904, 1.545, 10.751], [2.047, 2.806, 8.327], [10.905, 7.371, 7.701], [0.296, 0.386, 8.477], [11.767, 10.28, 8.09], [11.918, 6.056, 10.17], [11.644, 4.69, 12.619], [12.62, 3.363, 9.961], [1.79, 10.346, 7.483], [12.245, 7.75, 3.387]]}}, "structure_relaxed_by_dft": {"cubic_cell_side_angstrom": 12.639, "positions_angstrom": {"Mg": [[6.51, 1.09, 0.216], [7.527, 11.444, 3.581], [1.184, 12.284, 0.031], [8.194, 12.336, 7.807], [9.535, 4.045, 10.702], [8.654, 9.472, 8.781], [11.335, 0.348, 1.98], [1.614, 0.632, 5.89], [10.328, 11.633, 10.055], [10.067, 0.457, 4.86], [8.578, 1.424, 2.325], [7.408, 5.788, 3.54], [2.658, 3.238, 2.339], [9.717, 7.426, 4.814], [12.257, 2.746, 3.495], [4.076, 2.192, 5.106], [9.593, 10.151, 5.931], [3.526, 1.343, 0.306], [6.643, 4.066, 5.657], [12.349, 11.137, 5.193], [4.948, 0.207, 2.821], [3.246, 10.691, 1.694], [4.458, 3.461, 9.938], [7.524, 1.917, 10.011], [5.226, 6.949, 8.622], [11.369, 10.766, 12.543], [3.942, 4.733, 6.971], [7.827, 7.012, 6.925], [10.212, 10.194, 2.952], [10.435, 5.531, 2.453], [5.9, 8.723, 10.941], [4.298, 11.732, 5.772], [6.789, 5.426, 11.03], [8.665, 11.558, 0.793], [1.758, 0.477, 2.936], [6.615, 9.943, 6.263], [0.351, 10.485, 2.27], [8.779, 9.007, 11.848], [5.511, 10.725, 8.737], [8.934, 6.771, 9.82], [8.365, 4.165, 0.827], [5.476, 1.78, 7.707], [4.367, 5.103, 3.957], [6.091, 10.079, 0.991], [9.006, 7.811, 1.736], [6.22, 6.894, 0.801], [5.088, 3.925, 0.19], [6.056, 3.024, 2.769], [7.355, 4.429, 8.384], [3.892, 11.254, 11.4], [7.207, 8.672, 3.76], [4.444, 8.153, 2.868], [8.837, 2.412, 6.797], [3.187, 12.54, 8.626], [1.634, 3.757, 5.191], [6.867, 1.051, 5.108], [7.264, 11.586, 10.852], [9.893, 1.463, 12.117], [2.392, 9.526, 4.582], [5.138, 7.366, 5.612], [9.445, 3.42, 4.123]], "Ni": [[9.221, 5.109, 5.955], [10.717, 3.024, 1.518], [10.797, 12.485, 7.229], [12.1, 0.81, 10.887], [4.124, 9.408, 7.106], [3.765, 8.472, 0.083], [9.675, 6.322, 12.276]], "Ta": [[0.818, 10.888, 9.995], [3.992, 6.445, 11.323], [1.804, 6.567, 4.325], [1.771, 8.086, 1.89], [0.12, 8.236, 6.055], [11.708, 7.692, 0.574], [2.22, 5.347, 9.392], [2.082, 4.164, 12.047], [0.532, 5.409, 7.368], [3.152, 8.905, 9.651], [1.416, 9.434, 12.008], [0.655, 5.436, 1.993], [3.284, 5.89, 1.287], [11.755, 5.42, 5.142], [0.166, 2.351, 0.195], [2.624, 7.436, 7.015], [10.458, 4.537, 7.981], [12.004, 2.673, 6.837], [0.751, 7.994, 8.918], [1.334, 6.854, 11.844], [11.319, 8.703, 10.474], [10.459, 1.684, 9.038], [1.886, 1.661, 10.567], [2.051, 2.692, 8.011], [10.825, 7.319, 7.753], [0.292, 0.457, 8.448], [11.674, 10.169, 7.986], [11.843, 6.008, 10.119], [11.654, 4.782, 12.539], [12.519, 3.375, 9.777], [1.798, 10.242, 7.402], [12.137, 7.848, 3.355]]}}, "notes_on_the_results": {"known_limit": "A later test found that the cells of amorphous Mg₆₁Ta₃₂Ni₇ have partly unmixed. On average, Mg is 90% of the atoms in a cell's richer half and 37% in the other, where a random mix would give about 69% and 53%. The means over the cells may therefore depend on their size, and needn't be a uniform film's."}, "run_times": ["tight r²SCAN relaxation in our DFT code, 6 runs (100 atoms): 59 to 114 s each on 16 vCPUs (AMD EPYC, Intel Xeon).", "r²SCAN relaxations in our DFT code at a strain of each sign, 32 runs (100 atoms): 100 to 303 s each on 16 vCPUs (AMD EPYC, Intel Xeon)."]}